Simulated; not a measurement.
{"material": "amorphous Ta₆₂Si₃₈ oxide", "family": "optical oxide films and glasses", "design": {"base": "Ta", "second": "Si", "second_percent": 38, "third": null, "third_percent": 0, "fourth": null, "fourth_percent": 0}, "nominal_atomic_percent": {"O": 69.79, "Si": 11.48, "Ta": 18.73}, "method": "One cell of this glass, which learned potentials quenched from the melt and DFT then relaxed. One cell's values scatter about the glass's. Springs kept the hot anions from pairing. So fast a quench leaves more disorder than a real glass has, and the composition may really crystallise or unmix. VASP then calculated the cells in r²SCAN+rVV10 at one k-point, without spin. A cell counts as relaxed if no force is over 0.15 eV/Å. A learned potential proposes how the ions follow a strain or a field, and directions in which it slides are pinned. That can leave one cell's modulus a fifth too high. The moduli are Voigt's averages, an upper bound. Neighbours are counted within 1.32 times the cation's usual distance to its three nearest anions, and their means are over the cations. The mean bond length averages each kind of bond's median. The formation energy is from the elements' crystals and molecules, whose runs had their own cutoff and k-meshes, with no correction. The electrons' responses are plain r²SCAN's. The spectrum is of independent electrons on a finer mesh, with the empty bands raised by HSE06's shift. Tauc's line is fitted where α is 30,000 to 200,000 per cm, and no gap is given where it ends well below the cells' lowest transitions. The index is at 633 nm, from ε∞ in a finite field, with that spectrum's dispersion.", "check_against_measurements": {"summary": "Against measurements on dense films and bulk glasses of oxides and oxynitrides, this method's mean error, and its root-mean-square error in a change, were: density 1% low and 5% (45 cases); Young's modulus 18% low and 21% (29 cases); index 1% high and 3% (34 cases); dielectric constant κ 3% low and 37% (76 cases); Tauc gap 13% low and 23% (31 cases, and 1 with no value). Over amorphous materials of all sorts, they were 1% high and 2% for 50 bond lengths, and 1% high and 13% for 53 coordination numbers. No formation energy or thermal conductivity was compared.", "properties": {"density": {"bar": "met", "least_change_taken_as_resolved": "12%"}, "Young's modulus": {"bar": "missed, with an error in a change of 21% (23% among films), against a bar of 11% and 64% for predicting no change", "least_change_taken_as_resolved": "26%"}, "refractive index": {"bar": "missed, with an error in a change of 4.1% among films, against a bar of 3.5% and 19% for predicting no change", "least_change_taken_as_resolved": "7%"}, "dielectric constant κ": {"bar": "missed, with an error in a change of 37% (45% among films), against a bar of 15% and 90% for predicting no change", "least_change_taken_as_resolved": "57%"}, "Tauc gap": {"bar": "missed, with an error in a change of 23%, against a bar of 9% and 39% for predicting no change", "least_change_taken_as_resolved": "26%"}, "mean bond length": {"bar": "missed, with an error in a change of 2.7% among films, against a bar of 2% and 22% for predicting no change", "least_change_taken_as_resolved": "4%"}, "mean coordination number": {"bar": "missed, with an error in a change of 13% (15% among films), against a bar of 10% and 69% for predicting no change", "least_change_taken_as_resolved": "17%"}}}, "atoms_in_the_cell": {"O": 67, "Si": 11, "Ta": 18}, "density_g_per_cm3": 5.744, "youngs_modulus_gpa": 82.233, "mean_coordination": 5.0, "mean_bond_length_angstrom": 1.845, "formation_energy_ev_per_atom": -3.009, "bulk_modulus_gpa": 51.574, "shear_modulus_gpa": 33.313, "failures": [], "structure_from_the_learned_potential": {"cubic_cell_side_angstrom": 11.126, "positions_angstrom": {"O": [[2.401, 2.859, 9.322], [9.575, 4.525, 4.48], [8.379, 8.488, 7.26], [9.743, 10.963, 1.689], [9.299, 7.428, 3.421], [3.476, 8.606, 9.079], [0.591, 7.923, 2.423], [2.58, 0.485, 4.517], [3.686, 5.804, 9.546], [1.534, 1.176, 11.025], [0.342, 0.722, 5.51], [7.798, 9.333, 2.423], [9.325, 2.177, 6.242], [8.211, 4.096, 2.159], [10.371, 0.339, 10.163], [5.178, 6.57, 7.518], [7.211, 0.38, 1.247], [6.332, 5.327, 9.364], [2.966, 1.841, 7.081], [6.47, 5.954, 3.741], [2.499, 6.133, 2.385], [5.889, 2.281, 0.287], [3.277, 3.151, 0.549], [1.039, 0.821, 2.33], [9.909, 7.769, 0.627], [10.267, 2.651, 1.079], [0.707, 6.495, 8.8], [8.142, 9.1, 9.776], [1.645, 5.755, 5.039], [2.525, 7.192, 7.276], [4.529, 3.869, 8.05], [10.606, 4.662, 6.923], [2.135, 3.053, 4.782], [0.934, 11.117, 8.023], [5.817, 4.77, 1.086], [4.086, 4.096, 3.308], [8.309, 0.392, 3.843], [10.513, 5.591, 1.991], [8.172, 4.478, 10.818], [7.182, 3.346, 5.537], [0.944, 3.665, 2.768], [4.877, 1.519, 4.959], [4.95, 10.083, 0.8], [7.914, 5.971, 6.168], [9.718, 9.688, 5.279], [7.445, 11.096, 6.409], [4.729, 7.817, 5.442], [6.252, 2.822, 2.977], [7.686, 6.543, 1.339], [10.729, 7.177, 6.147], [5.432, 8.061, 2.397], [4.048, 0.947, 10.305], [5.012, 4.866, 5.563], [6.691, 0.078, 9.429], [9.427, 10.901, 7.767], [2.093, 4.421, 7.292], [10.269, 2.178, 3.738], [4.028, 1.499, 2.433], [3.07, 9.951, 6.581], [4.654, 10.324, 3.471], [2.983, 8.814, 2.076], [5.745, 9.282, 7.675], [7.26, 8.062, 4.817], [10.845, 9.08, 9.147], [8.268, 4.033, 8.118], [8.851, 6.37, 9.219], [1.912, 7.41, 0.137]], "Si": [[2.031, 7.557, 1.773], [4.069, 0.667, 3.8], [10.31, 7.182, 2.151], [4.498, 9.354, 2.171], [10.672, 10.697, 8.788], [7.422, 4.959, 1.045], [3.008, 3.276, 7.912], [7.917, 5.014, 9.323], [2.836, 1.988, 10.607], [8.249, 10.88, 2.307], [4.944, 5.355, 8.583]], "Ta": [[2.289, 4.69, 3.664], [5.596, 3.244, 4.631], [9.966, 3.894, 2.734], [4.868, 3.185, 1.592], [5.784, 0.432, 11.038], [9.111, 7.954, 5.61], [0.971, 1.801, 3.9], [2.001, 0.362, 6.507], [0.906, 5.88, 6.879], [9.082, 0.408, 5.58], [7.411, 10.038, 8.033], [4.064, 8.39, 7.118], [9.529, 7.957, 9.938], [10.967, 1.004, 0.773], [6.101, 6.412, 5.541], [2.391, 7.148, 9.457], [8.896, 4.049, 6.27], [7.188, 7.597, 2.862]]}}, "structure_relaxed_by_dft": {"cubic_cell_side_angstrom": 11.027, "positions_angstrom": {"O": [[2.179, 2.769, 9.236], [9.544, 4.448, 4.518], [8.38, 8.4, 6.981], [9.601, 10.675, 1.632], [9.139, 7.347, 3.293], [3.518, 8.686, 9.024], [0.508, 7.836, 2.467], [2.579, 0.432, 4.483], [3.505, 5.978, 9.56], [1.508, 0.977, 10.979], [0.402, 0.711, 5.515], [7.555, 9.231, 2.426], [9.357, 2.209, 6.358], [8.086, 4.045, 2.244], [10.212, 0.424, 10.026], [5.029, 6.539, 7.508], [7.119, 0.351, 1.13], [6.218, 5.443, 9.43], [3.068, 1.971, 7.015], [6.31, 5.814, 3.716], [2.426, 6.079, 2.346], [5.778, 2.237, 0.188], [3.163, 3.048, 0.51], [0.958, 0.655, 2.353], [9.882, 7.575, 0.52], [10.091, 2.513, 1.181], [0.43, 6.661, 8.789], [8.523, 9.007, 9.424], [1.637, 5.688, 5.008], [2.358, 7.297, 7.299], [4.412, 3.925, 8.252], [10.429, 4.8, 6.997], [2.171, 3.0, 4.752], [1.087, 0.191, 8.05], [5.714, 4.704, 1.084], [4.06, 4.063, 3.253], [8.152, 0.466, 3.71], [10.409, 5.457, 1.992], [8.061, 4.339, 10.757], [7.218, 3.2, 5.378], [0.907, 3.528, 2.768], [4.889, 1.432, 4.925], [4.851, 9.968, 0.72], [7.698, 5.768, 6.196], [9.722, 9.735, 4.979], [7.592, 0.08, 6.301], [4.618, 7.725, 5.398], [6.149, 2.671, 2.872], [7.611, 6.442, 1.311], [10.677, 7.198, 5.917], [5.253, 7.874, 2.266], [3.973, 0.908, 10.075], [4.946, 4.693, 5.611], [6.723, 11.008, 9.274], [9.577, 10.713, 7.612], [2.038, 4.51, 7.329], [10.144, 2.018, 3.878], [3.885, 1.462, 2.418], [3.184, 9.979, 6.581], [4.699, 10.202, 3.403], [2.875, 8.803, 2.146], [5.859, 9.199, 7.49], [7.173, 7.897, 4.757], [0.151, 9.102, 9.188], [8.017, 3.921, 8.12], [8.746, 6.263, 9.144], [1.801, 7.498, 0.172]], "Si": [[1.953, 7.535, 1.802], [4.067, 0.612, 3.765], [10.183, 7.053, 2.062], [4.424, 9.251, 2.105], [10.742, 10.634, 8.743], [7.322, 4.857, 1.068], [2.927, 3.329, 7.94], [7.767, 4.968, 9.302], [2.72, 1.876, 10.477], [8.092, 10.744, 2.246], [4.799, 5.438, 8.696]], "Ta": [[2.269, 4.618, 3.623], [5.593, 3.157, 4.563], [9.844, 3.797, 2.79], [4.773, 3.103, 1.53], [5.716, 0.384, 10.814], [9.11, 8.028, 5.309], [1.026, 1.71, 3.86], [2.103, 0.465, 6.508], [0.887, 5.958, 6.798], [9.184, 0.596, 5.338], [7.623, 9.984, 7.864], [4.183, 8.427, 7.106], [9.819, 7.708, 9.689], [10.795, 0.883, 0.781], [5.976, 6.288, 5.541], [2.253, 7.377, 9.364], [8.795, 4.031, 6.347], [6.999, 7.458, 2.811]]}}, "run_times": ["melt and quench on the learned potential PET-MAD-S 1.6 (with VASP's single points, to correct its pressure), 6 runs (96 atoms): 4,635 to 9,447 s each on 4 vCPUs (AMD EPYC).", "r²SCAN+rVV10 relaxation in VASP, 6 runs (96 atoms): 277 to 1,015 s each on 16 vCPUs (AMD EPYC, Intel Xeon).", "r²SCAN response to a field in VASP, 4 runs (96 atoms): 1,302 to 2,340 s each on 16 vCPUs (AMD EPYC, Intel Xeon).", "r²SCAN+rVV10 force constants in VASP, 4 runs (96 atoms): 467 to 1,002 s each on 16 vCPUs (AMD EPYC, Intel Xeon).", "r²SCAN+rVV10 elastic constants in VASP, 6 runs (96 atoms): 687 to 1,251 s each on 16 vCPUs (AMD EPYC, Intel Xeon).", "HSE06 levels in VASP, 4 runs (96 atoms): 182 to 342 s each on 16 vCPUs (AMD EPYC, Intel Xeon).", "r²SCAN optical spectrum in VASP, 4 runs (96 atoms): 544 to 1,192 s each on 16 vCPUs (AMD EPYC, Intel Xeon).", "r²SCAN response to a field in VASP (again, by damped steps, as the Born charges had missed their sum rule), 2 runs (96 atoms): 2,467 to 3,139 s each on 16 vCPUs (AMD EPYC, Intel Xeon)."]}